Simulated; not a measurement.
{"formula": "TiTa14Nb", "space_group": "Cmmm", "property": "electric field gradients and quadrupole couplings", "method": {"name": "r²SCAN", "program": "dft", "known_error": "In our tests on 74 crystals, 83 quadrupole couplings of various elements lay typically 10% from the measured ones, and within 25% four times in five, though small ones can be far off."}, "notes": ["The gradients are for atoms at rest. Vzz is the tensor's principal value of largest size. A coupling is the size of eQVzz/h, for the isotope's tabulated quadrupole moment Q (Stone, IAEA, INDC(NDS)-0833, 2021). A site's number counts its element's sites in the structure's order.", "Spin–orbit coupling is left out, which can move the gradients at and beside Ta. In our tests it moved some heavy elements' by next to nothing, and Bi's in Bi₂Se₃ by over half."], "caution": "Some of these results are doubtful; see the notes after them.", "structure": {"cell": {"a": 6.609, "b": 9.333, "c": 9.328}, "sites": [["Ti", "2a", 0, 0, 0], ["Ta", "2c", 0.5, 0, 0.5], ["Ta", "2d", 0, 0, 0.5], ["Ta", "4e", 0.25, 0.25, 0], ["Ta", "4f", 0.25, 0.25, 0.5], ["Ta", "8n", 0, 0.2458, 0.2496], ["Ta", "8o", 0.2534, 0, 0.249], ["Nb", "2b", 0.5, 0, 0]], "relaxed_in": "r²SCAN", "starting_structure": "a calculated one from the Alexandria database"}, "values": {"sites": {"Ti": {"Vzz_1e21_V_per_m2": 0.42, "asymmetry": 0.02, "isotope": "49Ti", "quadrupole_coupling_size_MHz": 2.51, "highest_NQR_line_MHz": 0.538}, "Ta1": {"Vzz_1e21_V_per_m2": -1.66, "asymmetry": 0.53, "isotope": "181Ta", "quadrupole_coupling_size_MHz": 128, "highest_NQR_line_MHz": 26.5}, "Ta2": {"Vzz_1e21_V_per_m2": 2.03, "asymmetry": 0.18, "isotope": "181Ta", "quadrupole_coupling_size_MHz": 156, "highest_NQR_line_MHz": 33.3}, "Ta3": {"Vzz_1e21_V_per_m2": 6.99, "asymmetry": 0.73, "isotope": "181Ta", "quadrupole_coupling_size_MHz": 536, "highest_NQR_line_MHz": 108}, "Ta4": {"Vzz_1e21_V_per_m2": 2.77, "asymmetry": 0.73, "isotope": "181Ta", "quadrupole_coupling_size_MHz": 212, "highest_NQR_line_MHz": 42.9}, "Ta5": {"Vzz_1e21_V_per_m2": 2.12, "asymmetry": 0.16, "isotope": "181Ta", "quadrupole_coupling_size_MHz": 162, "highest_NQR_line_MHz": 34.7}, "Ta6": {"Vzz_1e21_V_per_m2": 4.42, "asymmetry": 0.55, "isotope": "181Ta", "quadrupole_coupling_size_MHz": 339, "highest_NQR_line_MHz": 70.3}, "Nb": {"Vzz_1e21_V_per_m2": 1.13, "asymmetry": 0.81, "Vzz_axis": "along a", "isotope": "93Nb", "quadrupole_coupling_size_MHz": 8.73, "highest_NQR_line_MHz": 1.37}}}, "ground_state": {"method": "r²SCAN", "program": "dft", "energy_above_hull_meV_per_atom": 21, "magnetic_order": "none"}, "notes_on_the_results": {"notes": ["At Nb, a coarser mesh of k-points changes the gradient by 16%.", "By Löwdin's projections, Nb's d orbitals hold 4.50 electrons, and dxy + dx²−y² − (dxz + dyz)/2 − dz² is 0.00, with z along the axis of Vzz. These counts move charge from anions to cations, so they compare only between sites with like neighbours, and to about 0.03 electron. A positive imbalance makes Vzz more positive, but uneven p orbitals, which aren't counted, often outweigh it.", "At Ti, Ta1, Ta2, Ta3, Ta4, Ta5 and Ta6, a coarser mesh of k-points may change the gradient by up to a quarter, or by 0.04 × 10²¹ V/m² where it is small.", "Where the asymmetry is near 1, Vzz's sign and axis say little."]}, "run_times": {"this_property": ["r²SCAN single point with electric field gradients, 2 runs (16 atoms): 13 s (360 k-points) and 26 s (847 k-points) on 16 vCPUs (AMD EPYC).", "r²SCAN single point (16 atoms, 800 k-points): 41 s on 16 vCPUs (AMD EPYC).", "Together these used 21 vCPU-minutes."]}}